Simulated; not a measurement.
{"formula": "C14H19NO3S", "space_group": "P-1", "property": "Bader charges", "method": {"name": "r²SCAN+rVV10, with Bader's analysis of the density", "program": "our DFT code", "known_error": "In our tests on over 100 crystals, our DFT code's and VASP's mean charges of an element differed by 0.01 e in the median, and by about 0.3 e at most, in perchlorates, where our DFT code's match a calculation with all the electrons."}, "notes": ["Sites are numbered by element in the order of the structure's list, and are given only where an element's atoms differ by 0.05 e or more.", "A Bader charge is not an oxidation state: in a salt it's usually smaller, and in an alloy it also counts how the atoms share the space.", "Our own script averages the atoms' charges, and gives any maximum of the density on a bond between two like atoms of a non-metal or metalloid to those atoms.", "The remaining notes are on the crystal's structure and ground state.", "In a crystal of molecules, the gap in r²SCAN+rVV10 was typically 35 to 45% narrower than by G₀W₀ in our tests."], "structure": {"cell": {"a": 5.25, "b": 10.731, "c": 11.139, "alpha": 94.86, "beta": 90, "gamma": 91.59}, "sites": [["C", "2i", -0.0024, 0.1956, 0.4177], ["C", "2i", 0.0636, 0.9951, 0.7674], ["C", "2i", 0.0732, 0.6936, 0.0428], ["C", "2i", 0.1059, 0.095, 0.8696], ["C", "2i", 0.1158, 0.8179, 0.1179], ["C", "2i", 0.1223, 0.9966, 0.3211], ["C", "2i", 0.152, 0.093, 0.4132], ["C", "2i", 0.1911, 0.7949, 0.6687], ["C", "2i", 0.1877, 0.7765, 0.2406], ["C", "2i", 0.2201, 0.8903, 0.7608], ["C", "2i", 0.2386, 0.4909, 0.3511], ["C", "2i", 0.2851, 0.6122, 0.0849], ["C", "2i", 0.2947, 0.886, 0.3213], ["C", "2i", 0.4371, 0.2124, 0.1542], ["H", "2i", 0.024, 0.269, 0.4898], ["H", "2i", 0.0154, 0.7375, 0.2819], ["H", "2i", 0.0811, 0.7013, 0.9457], ["H", "2i", 0.1129, 0.3466, 0.9348], ["H", "2i", 0.0957, 0.5506, 0.3953], ["H", "2i", 0.1388, 0.0511, 0.953], ["H", "2i", 0.152, 0.434, 0.2755], ["H", "2i", 0.2174, 0.516, 0.0935], ["H", "2i", 0.2812, 0.1496, 0.854], ["H", "2i", 0.2824, 0.8679, 0.0836], ["H", "2i", 0.3125, 0.7148, 0.6633], ["H", "2i", 0.2955, 0.0863, 0.4822], ["H", "2i", 0.3215, 0.4315, 0.4148], ["H", "2i", 0.317, 0.8617, 0.4138], ["H", "2i", 0.3214, 0.1979, 0.0731], ["H", "2i", 0.3146, 0.2137, 0.2335], ["H", "2i", 0.4483, 0.6089, 0.0244], ["H", "2i", 0.455, 0.6991, 0.8452], ["H", "2i", 0.4848, 0.9124, 0.2902], ["O", "2i", 0.3352, 0.4919, 0.768], ["O", "2i", 0.3979, 0.891, 0.8498], ["O", "2i", 0.4196, 0.3333, 0.5979], ["N", "2i", 0.3659, 0.6754, 0.2039], ["S", "2i", 0.4877, 0.5873, 0.2995]], "relaxed_in": "r²SCAN+rVV10", "starting_structure": "a measured one from the Crystallography Open Database"}, "values": {"mean_charges_e": {"C": 0.09, "H": 0.05, "O": -1.32, "N": -1.37, "S": 3.18}, "charges_of_unlike_sites_e": {"C1": -0.04, "C2": -0.02, "C3": 0.0, "C4": 0.02, "C5": 0.05, "C6": -0.02, "C7": -0.03, "C8": -0.04, "C9": 0.32, "C10": 0.49, "C11": -0.21, "C12": 0.31, "C13": 0.02, "C14": 0.44, "H1": 0.05, "H2": 0.02, "H3": 0.02, "H4": 0.02, "H5": 0.08, "H6": 0.03, "H7": 0.08, "H8": 0.02, "H9": 0.02, "H10": 0.02, "H11": 0.06, "H12": 0.05, "H13": 0.11, "H14": 0.05, "H15": 0.04, "H16": 0.06, "H17": 0.03, "H18": 0.05, "H19": 0.04, "O1": -1.4, "O2": -1.16, "O3": -1.39}, "mean_basin_volumes_Å3": {"C": 9.0, "H": 6.2, "O": 16.9, "N": 11.2, "S": 5.5}}, "ground_state": {"method": "r²SCAN+rVV10", "program": "our DFT code", "energy_above_hull_meV_per_atom": 169, "magnetic_order": "none"}, "run_times": {"this_property": ["Our DFT code, r²SCAN+rVV10 single point with Bader charges (76 atoms, 63 k-points): 34 s on 16 vCPUs (AMD EPYC)."]}}